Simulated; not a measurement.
{"formula": "W3MoS8", "space_group": "P-6m2", "property": "barrier to an ion's migration", "of": {"ion": "S", "charge": -2, "mechanism": "interstitial", "path": "the easiest"}, "method": {"name": "a search for hops in the learned potential PET-MAD, which gave no path to be calculated in r²SCAN+rVV10", "program": "UPET 0.3.1 and ASE 3.30", "known_error": "For insulators' own interstitials we have compared only four barriers with measurements, and plain r²SCAN was 0.2 to 0.4 eV too low for F in three fluorites, and 0.06 for Ag in AgBr."}, "notes": ["Within one search, any second potential only recalculates the energies, with no atom moved, and its figures aren't given here.", "The values leave out spin–orbit coupling."], "caution": "The crystal's structure or ground state is in some doubt; see the notes after the results.", "values": {"barrier_eV": null}, "structure": {"cell": {"a": 3.171, "c": 24.954}, "sites": [["W", "1a", 0, 0, 0], ["W", "2h", "1/3", "2/3", 0.2503], ["Mo", "1b", 0, 0, 0.5], ["S", "2g", 0, 0, 0.1877], ["S", "2g", 0, 0, 0.3129], ["S", "2h", "1/3", "2/3", 0.0626], ["S", "2h", "1/3", "2/3", 0.4376]], "relaxed_in": "r²SCAN+rVV10", "starting_structure": "an ordered model of a disordered alloy, made by putting other elements into a structure from the Materials Project or the Crystallography Open Database and relaxing it with the learned potential PET-OMat"}, "ground_state": {"method": "r²SCAN+rVV10", "program": "dft", "energy_above_hull_meV_per_atom": 0, "magnetic_order": "none"}, "notes_on_the_results": {"notes": ["No barrier is given, since in the learned potential PET-MAD the atoms round the interstitial rearrange too far for it to be followed from site to site. That rests on structures that the potential relaxed and DFT didn't.", "The remaining notes are on the crystal's structure and ground state.", "At its size, the gap in r²SCAN+rVV10 is typically 20 to 40% too narrow, by our tests, and can be under half the real one."]}, "run_times": {"this_property": ["The learned potential PET-MAD, relaxations and nudged elastic bands for an interstitial's hops, unfinished (109 atoms): 4.0 min on 16 vCPUs (AMD EPYC)."]}}